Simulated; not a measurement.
{"formula": "Fe15O16", "space_group": "P1", "property": "orbital make-up of the electronic states", "method": {"name": "r²SCAN+U (U = 2.5 eV on Fe), with Löwdin's projections of the states", "program": "our DFT code", "known_error": "In our tests on eleven compounds of Cr to Ni, VASP's U, which acts on other orbitals than our DFT code's, gave the d states 1 to 9 points more of the valence edge, in one made the lowest empty state another band's, and moved the d states' centre up by up to 0.4 eV and the anion's p down by up to 0.6 in the five where those were compared, while another choice of orbitals often changes a share by 10 to 60% of itself."}, "notes": ["Our DFT code projects the states on free atoms' orbitals, made orthogonal by Löwdin's method, and our own script averages over energy, so counts and shares are approximate.", "A shell's centre is the mean energy of the middle 80% of its filled states, over all its element's atoms, and its marks are the means around their 10% and 90% points. Its count includes its share of the bonds, so a formally empty shell has one too.", "What a shell has below the lowest energy that is counted, as in the 2s bands of N, O and F, is left out, so its count can be short.", "Energies are from the valence-band top, and states are counted down to −12 eV. A shell may have gaps between its marks, so its centre is a mean and needn't be a level. Weight in a distant band can pull a mark far out, and the centre too.", "The U lowers the filled states of the shell that it acts on and raises the empty ones, so these figures depend on its size.", "The shares of the highest filled and the lowest empty state are means over any states that are degenerate with them. Those within 0.3 eV can differ, since a flatter band nearby can outweigh that state.", "The rest of the states lies in shells that aren't named, such as most elements' outer s, or in no orbital, as between the atoms. Most metals' empty p shells aren't projected on, so their neighbours' counts and shares take in part of that weight.", "The remaining notes are on the crystal's structure and ground state.", "In our tests on oxides, the gap in r²SCAN with a U missed measured ones by 0.5 eV on average, and was about as often too wide as too narrow.", "r²SCAN+U can choose the wrong magnetic order, or give one to a crystal that really has none."], "caution": "The crystal's structure or ground state is in some doubt; see the notes after the results.", "structure": {"cell": {"a": 6.204, "b": 6.201, "c": 8.584, "alpha": 89.84, "beta": 90.15, "gamma": 90.98}, "sites": [["Fe", "1a", 0, 0, 0], ["Fe", "1a", -0.0027, 0.4989, 0.0013], ["Fe", "1a", 0.0027, 0.4975, 0.4934], ["Fe", "1a", 0.0101, 0.995, 0.5019], ["Fe", "1a", 0.1758, 0.2637, 0.7639], ["Fe", "1a", 0.2615, 0.7566, 0.7471], ["Fe", "1a", 0.2622, 0.7615, 0.2438], ["Fe", "1a", 0.2614, 0.2477, 0.2522], ["Fe", "1a", 0.4936, 0.5834, 0.4867], ["Fe", "1a", 0.5067, 0.4952, 0.9919], ["Fe", "1a", 0.5118, 0.009, -0.0087], ["Fe", "1a", 0.533, 0.2203, 0.6229], ["Fe", "1a", 0.7463, 0.2439, 0.2535], ["Fe", "1a", 0.7552, 0.7571, 0.2426], ["Fe", "1a", 0.7636, 0.748, 0.7479], ["O", "1a", 0.0168, 0.0125, 0.2398], ["O", "1a", 0.0088, 0.5308, 0.7331], ["O", "1a", 0.0164, 0.99, 0.7603], ["O", "1a", 0.0205, 0.5073, 0.261], ["O", "1a", 0.2203, 0.7444, 0.4957], ["O", "1a", 0.2557, 0.7163, -0.0049], ["O", "1a", 0.2456, 0.2618, 0.518], ["O", "1a", 0.2565, 0.2484, 0.9862], ["O", "1a", 0.4964, 0.9917, 0.2256], ["O", "1a", 0.5083, 0.498, 0.7269], ["O", "1a", 0.4947, 0.4898, 0.2634], ["O", "1a", 0.5207, 0.9688, 0.7533], ["O", "1a", 0.7556, 0.7491, 0.0048], ["O", "1a", 0.7551, 0.2767, 0.0191], ["O", "1a", 0.7781, 0.7253, 0.4843], ["O", "1a", 0.7879, 0.2406, 0.4915]], "relaxed_in": "r²SCAN+U (U = 2.5 eV on Fe)", "starting_structure": "a calculated one from the Materials Project"}, "values": {"filled_shells": {"Fe 3d": {"electrons_per_atom": 6.1, "centre_eV": -4.1, "lower_mark_eV": -7.2, "upper_mark_eV": -0.8}, "O 2p": {"electrons_per_atom": 5.2, "centre_eV": -4.42, "lower_mark_eV": -6.9, "upper_mark_eV": -1.7}}, "shares_within_0.3_eV_of_the_valence_band_top_percent": {"Fe 3d": 86, "O 2p": 12, "the rest": 1}, "shares_within_0.3_eV_of_the_conduction_band_bottom_percent": {"Fe 3d": 89, "O 2p": 8, "the rest": 3}, "shares_of_the_highest_filled_state_percent": {"Fe 3d": 90, "O 2p": 9, "the rest": 1}, "shares_of_the_lowest_empty_state_percent": {"Fe 3d": 93, "O 2p": 5, "the rest": 2}, "other_spins_edge_below_the_valence_band_top_eV": 0.06, "other_spins_edge_above_the_conduction_band_bottom_eV": 0.17, "top_and_bottom_have_opposite_spins": false}, "ground_state": {"method": "r²SCAN+U", "program": "our DFT code", "energy_above_hull_meV_per_atom": 59, "magnetic_order": "ferrimagnetic"}, "notes_on_the_results": {"notes": ["The remaining notes are on the crystal's structure and ground state.", "Started from a learned potential's guess instead, DFT relaxes the crystal into another form, with space group P-1 and 10.46 Å³ per atom, which is 25 meV per atom lower, and which the energy above the hull doesn't count.", "The lowest calculated mixture of competing phases rests on the fitted energy of Fe, with which that metal's compounds are usually off by 0.1 eV for each of its atoms, and seldom by over 0.3. Alloys and other metal-rich compounds of Fe are left out in r²SCAN+U, and one of them might lower the mixture.", "The electrons with a U may settle in several states, and this is the lowest that a search found in this cell."]}, "run_times": {"this_property": ["Our DFT code, r²SCAN+U single point with density of states (31 atoms, 48 k-points, 567-point k-mesh for the density of states, spin-polarised): 11 min on 16 vCPUs (AMD EPYC)."]}}